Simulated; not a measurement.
{"formula": "LaSc4Ag5", "space_group": "P4/mmm", "property": "electric field gradients and quadrupole couplings", "method": {"name": "r²SCAN", "program": "dft", "known_error": "In our tests on 74 crystals, 83 quadrupole couplings of various elements lay typically 10% from the measured ones, and within 25% four times in five, though small ones can be far off."}, "notes": ["The gradients are for atoms at rest. Vzz is the tensor's principal value of largest size. A coupling is the size of eQVzz/h, for the isotope's tabulated quadrupole moment Q (Stone, IAEA, INDC(NDS)-0833, 2021). A site's number counts its element's sites in the structure's order."], "caution": "Some of these results are doubtful; see the notes after them.", "structure": {"cell": {"a": 3.452, "c": 17.806}, "sites": [["La", "1a", 0, 0, 0], ["Sc", "2g", 0, 0, 0.2158], ["Sc", "2g", 0, 0, 0.4051], ["Ag", "1d", 0.5, 0.5, 0.5], ["Ag", "2h", 0.5, 0.5, 0.1276], ["Ag", "2h", 0.5, 0.5, 0.3094]], "relaxed_in": "r²SCAN", "starting_structure": "a calculated one from the Alexandria database"}, "values": {"sites": {"La": {"Vzz_1e21_V_per_m2": -17.2, "asymmetry": 0.0, "isotope": "139La", "quadrupole_coupling_size_MHz": 85.7, "highest_NQR_line_MHz": 18.4}, "Sc1": {"Vzz_1e21_V_per_m2": 0.93, "asymmetry": 0.0, "Vzz_axis": "along c", "isotope": "45Sc", "quadrupole_coupling_size_MHz": 4.97, "highest_NQR_line_MHz": 1.06}, "Sc2": {"Vzz_1e21_V_per_m2": 0.01}, "Ag1": {"Vzz_1e21_V_per_m2": 0.88, "asymmetry": 0.0}, "Ag2": {"Vzz_1e21_V_per_m2": -2.49, "asymmetry": 0.0}, "Ag3": {"Vzz_1e21_V_per_m2": -1.66, "asymmetry": 0.0}}}, "ground_state": {"method": "r²SCAN", "program": "dft", "energy_above_hull_meV_per_atom": 10, "magnetic_order": "none"}, "notes_on_the_results": {"notes": ["At Sc2, a coarser mesh of k-points changes the gradient by 46%.", "At La, Ag1, Ag2 and Ag3, a coarser mesh of k-points may change the gradient by up to a quarter, or by 0.04 × 10²¹ V/m² where it is small.", "At Sc2 the asymmetry comes out as 0.00, with Vzz along c, and 45Sc's coupling and highest NQR line as 0.064 and 0.014 MHz. Only Vzz is given as a value, and it shows only that the gradient is near zero, since in a metal so small a one may be mostly the k-mesh's noise."]}, "run_times": {"this_property": ["r²SCAN single point with electric field gradients, 2 runs (10 atoms): 10 s (900 k-points) and 23 s (1,944 k-points) on 16 vCPUs (AMD EPYC)."]}}